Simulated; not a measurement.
{"what": "Modifying a surface, as before an etch: added H, on bare Mo(110)", "coverage": "4 H atoms in the cell, which is 4.8 per nm², or 1/3 for each (1×1) cell of the unreconstructed face", "series": "The coverage changes, through 1, 3, 4, 6, 9, 12, 18 and 24 in the cell.", "method": "Plane-wave PAW DFT in our DFT code, with a smooth cutoff centred on 570 eV, a shifted 4×4 mesh, a dipole correction, and Gaussian smearing of 0.2 eV, extrapolated to zero. Slabs and gases were relaxed in r²SCAN+rVV10. RPBE and rev-vdW-DF2 are single points on the r²SCAN+rVV10 structures and lattice, and of those only rev-vdW-DF2 has dispersion. The cell keeps the untreated lattice, so a modified layer can be strained. Energies have no zero-point, thermal or spin–orbit terms, and none is a barrier. Each slab's energy had a search for lower electronic states, spin-polarised ones included. Each gas is the lowest of a few shapes, in each functional's own lowest spin, which needn't be the measured ground state.", "starting_surface": "Mo₆₀, over 83.9 Å². The slab was cut from the bulk crystal, with 5 atomic layers. The lowest 2 are held at the bulk's places.", "search": "Basin hopping with short anneals, on the learned potentials PET-MAD-XS and PET-MAD-S (1.6), which have no spin, tried 7,482 structures, with the added atoms on the surface, in its bonds and beneath it. The lowest structures with other added elements were also tried here, first on a learned potential. The surface's own atoms could move, but none was added or lost. A structure didn't count if a molecule had come off (but for a hydride that hydrogen bonds hold), if two like added atoms had bonded, if one lay among the held atoms, or if it stood over 6 Å above the starting top. DFT calculated 16 of them and relaxed 12, with PET-MAD-S choosing the optimiser's steps. DFT ranked them without spin, apart from the few that had a search for lower states. The lowest in this cell needn't be the real surface's form, nor one that it can reach.", "known_errors": "This kind's check against measurements passed for structures, and missed for energies and levels. In r²SCAN+rVV10, 25 bond lengths of adatoms on metals, Si and Ge were off by a mean 1.3% (0.03 Å), and the commonest site was right in all 30 layers, though for I on Ni(100) the lowest structure was a rebuilt one, and not the measured overlayer. It overbound H, O, Cl and I on metals by a mean 12% of the bond to the free atom (0.41 eV in 14 cases, against a mark of 8%), and by 28% in the four with a halogen. On those 14, rev-vdW-DF2 erred by 12% and RPBE by 5%. They take the lowest calculated coverage, which can be below the measured one. In r²SCAN+rVV10, eight changes of a work function, ionisation energy or electron affinity were off by a mean 38% (0.51 eV, against a mark of 25%), and 11 of 12 measured signs were right. The largest error was 87% (2.6 eV), for O on diamond, where the search found a rebuilt layer that the real surface needn't have. Against nine measured enthalpies of reactions among main-group gases, the bare electronic energies were off by a mean 2% (0.16 eV) in r²SCAN+rVV10, 8% in RPBE, 5% in rev-vdW-DF2 and 2% in HSE06. Against four of tungsten's fluorides, which also lack spin–orbit coupling, r²SCAN+rVV10 overbound by a mean 7% (0.9 eV). Removal energies haven't been checked against measurements, and aren't etch rates. They can jump by several eV between coverages, with how well the hole heals. Of about 1,600 whose remaining atoms another calculation also reached, a fifth were over 10% lower with the rest in its lowest known form. RPBE's removal energies can be far below the others'. In one test each on Si, TiN and HfO₂, relaxing the slabs in RPBE at its own volume raised them by 1, 5 and 19% (up to 0.65 eV), which closed under a fifth of that difference. A second search, twice as hard and from another seed, ended over 0.05 eV a cell above or below the first in 3 of 78 plain overlayers, and in 33 of 76 rebuilt layers. Those 33 differed by a median 3% of the mean reaction energy (0.04 eV), and four by over 10%. On the same structures and one k-point, VASP differed from our DFT code by a mean 0.7% in both 173 reaction energies (0.01 eV) and 100 removal energies (0.03 eV). We relaxed two coverages of F on this face again in r²SCAN+rVV10, on a slab with two more free layers. That moved their mean energies from F₂ by under 1%, and their changes of the work function by at most 0.07 eV (3%).", "lowest_structure_in_r²SCAN+rVV10": "The added atoms lie on the surface, and break none of its back bonds.", "reaction_energies_eV (negative is downhill)": [{"reaction": "1/2 H₂(g) → H(surface)", "mean_from_the_starting_surface": {"r²SCAN+rVV10": -0.83, "RPBE": -0.59, "rev-vdW-DF2": -0.72}, "methods_on_its_sign": "they agree", "mean_from_3_to_4_in_the_cell": {"r²SCAN+rVV10": -0.83, "RPBE": -0.6, "rev-vdW-DF2": -0.72}}, {"reaction": "H(g) → H(surface)", "mean_from_the_starting_surface": {"r²SCAN+rVV10": -3.17, "RPBE": -2.88, "rev-vdW-DF2": -3.15}, "methods_on_its_sign": "they agree"}], "taking_off_an_atom": {"about": "The energy to take one atom of the surface into the gas, alone or with ligands from within 5 Å. PET-MAD-S ranked up to 12 unlike atoms that have enough within that reach, mostly with only their own and the nearest others, and DFT relaxed what the easiest of those left behind. That had no further search, so each value is an upper bound on its reaction's energy in this cell. A lone atom was taken from a modified site. Bonds and moves are net changes, since a like atom can drop into the hole. Only these products were tried.", "from_this_surface": [{"leaves_as": "Mo(g)", "its_unpaired_electrons_in_r²SCAN+rVV10": 6, "energy_eV": {"r²SCAN+rVV10": 7.49, "RPBE": 6.91, "rev-vdW-DF2": 8.1}, "methods_on_the_sign": "they agree", "bonds_cut": {"Mo–Mo": 6, "Mo–H": 1}, "net_bonds_gained_by_the_rest": {"Mo–H": 1}, "atoms_tried": 6, "largest_move_of_the_rest_Å": 1.14}], "from_the_starting_surface": [{"leaves_as": "Mo(g)", "its_unpaired_electrons_in_r²SCAN+rVV10": 6, "energy_eV": {"r²SCAN+rVV10": 7.62, "RPBE": 7.07, "rev-vdW-DF2": 8.24}, "methods_on_the_sign": "they agree", "bonds_cut": {"Mo–Mo": 6}, "atoms_tried": 1, "largest_move_of_the_rest_Å": 0.08}]}, "the_modified_layer": {"about": "All in r²SCAN+rVV10, as means over each group. For the surface's own atoms, two numbers are the values before and after the modification. Bonds are judged by distance. A back bond joins two of the starting surface's atoms, other than H and terminal groups, and counts as broken once it's 25% longer or another atom has gone into it. ICOHP (more negative for a stronger covalent bond, and not a bond energy) and the bond order ICOBI come from our DFT code's own, still provisional projection, and compare only between bonds of the same elements. Bader's charges are left out where their basins are in doubt. Löwdin's depend on the projection, and show only trends.", "added_atoms": [{"atoms": "4 H, bonded to 3 Mo", "height_over_those_Å": 1.08, "Bader_charge_e": -0.5, "Löwdin_charge_e": -0.24, "H–Mo": {"length_Å": 1.99, "range_Å": [1.93, 2.02], "ICOHP_eV": -1.59, "ICOBI": 0.23}}], "lowest_and_highest_added_atom_over_the_starting_top_Å": [1.09, 1.15], "mean_distance_to_the_nearest_like_added_atom_Å": {"H": 3.45}, "the_surface's_atoms": [{"atoms": "8 Mo, bonded to 1 H of the added atoms", "rise_Å": 0.02, "Bader_charge_e": [-0.07, 0.1], "change_of_Löwdin_charge_e": 0.08, "back_bonds_an_atom": {"before": 6.0, "kept": 6.0}, "kept_back_bonds": {"to": "Mo", "length_Å": [2.695, 2.699], "ICOHP_eV": [-2.27, -2.18], "ICOBI": [0.627, 0.596]}}, {"atoms": "2 Mo, bonded to 2 H of the added atoms", "rise_Å": 0.06, "Bader_charge_e": [-0.07, 0.24], "change_of_Löwdin_charge_e": 0.15, "back_bonds_an_atom": {"before": 6.0, "kept": 6.0}, "kept_back_bonds": {"to": "Mo", "length_Å": [2.695, 2.724], "ICOHP_eV": [-2.27, -2.08], "ICOBI": [0.627, 0.565]}}], "broken_back_bonds_in_the_cell": 0}, "levels_eV": {"work_function_before_and_after": {"r²SCAN+rVV10": [4.66, 4.64], "RPBE": [4.38, 4.41], "rev-vdW-DF2": [4.78, 4.8]}, "its_change": {"r²SCAN+rVV10": -0.02, "RPBE": 0.02, "rev-vdW-DF2": 0.02}}, "other_structures": {"others_that_r²SCAN+rVV10_relaxed_to_within_0.01_to_0.2_eV_a_cell": 7, "some_with_other_sites_or_bonds (which needn't be the next lowest)": [{"r²SCAN+rVV10_energy_above_this_one_eV_a_cell": 1.46, "added_atoms": "3 H bonded to 3 Mo; 1 H bonded to 4 Mo, with at least one of those over 0.6 Å above it. Broken bonds of the surface's own: 0."}]}, "structure": {"about": "Relaxed in r²SCAN+rVV10, in Cartesian Å, and without its 36 deepest atoms.", "cell": [[10.428, 0.0, 0.0], [-3.792, 8.044, 0.0], [0.0, 0.0, 28.0]], "added": ["H 0.67 5.96 11.95", "H 2.58 1.90 11.93", "H -2.15 4.59 11.89", "H 3.51 7.26 11.89"], "others": ["Mo -0.44 4.67 10.86", "Mo 2.37 5.99 10.86", "Mo 4.29 1.99 10.85", "Mo 1.43 0.64 10.85", "Mo 5.22 7.35 10.83", "Mo 7.13 3.33 10.83", "Mo 1.90 3.34 10.83", "Mo -2.86 6.06 10.82", "Mo 6.62 0.70 10.82", "Mo 0.00 7.38 10.81", "Mo -0.93 1.99 10.79", "Mo 4.75 4.67 10.79", "Mo 5.21 0.00 8.69", "Mo -1.42 6.70 8.69", "Mo 0.47 2.68 8.69", "Mo 3.32 4.02 8.69", "Mo 6.17 5.36 8.69", "Mo 8.05 1.34 8.69", "Mo 3.80 6.70 8.68", "Mo 8.53 4.01 8.68", "Mo 2.84 1.35 8.68", "Mo 0.95 5.35 8.67", "Mo -3.79 8.04 8.67", "Mo 5.69 2.68 8.67"]}, "run_times": ["r²SCAN+rVV10 relaxation of the starting surface in our DFT code, with other functionals' single points (60 atoms): 2,404 s on 16 vCPUs (AMD EPYC).", "r²SCAN+rVV10 relaxations of a gas in our DFT code, with other functionals' single points, 3 runs (1 to 2 atoms): 29 to 924 s each on 8 vCPUs (AMD EPYC).", "relaxations with the treatment undone, on the learned potential PET-MAD-S (1.6): 27 s on 32 vCPUs (AMD EPYC).", "r²SCAN+rVV10 relaxations of the surfaces that products leave behind, in our DFT code, with other functionals' single points, 2 runs (59 to 63 atoms): 1,392 to 1,790 s each on 32 vCPUs (AMD EPYC).", "basin hopping on the learned potentials PET-MAD-XS and PET-MAD-S (1.6), 2 runs (64 atoms): 512 to 565 s each on 16 vCPUs (AMD EPYC).", "r²SCAN+rVV10 relaxations of a coverage's candidates in our DFT code, with other functionals' single points (64 atoms): 3,630 s on 32 vCPUs (AMD EPYC).", "relaxations with a learned potential, and not DFT (64 atoms): 1 s on one shared H100."]}